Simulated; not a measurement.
{"formula": "MgBeO2", "space_group": "Pna2_1", "property": "point defect", "of": {"defect": "F on O's site", "site": ["O", "4a", 0.1083, 0.1504, 0.4261]}, "method": {"name": "r²SCAN supercell at one k-point, searched from several starting structures in PBEsol, corrected for its size, and set against HSE06's band edges", "program": "VASP 6.6.1, with our DFT code for the band edges and the permittivity, and pydefect 0.10.1 for the correction"}, "notes": ["The remaining notes are on the crystal's structure and ground state.", "The gap in r²SCAN is typically 20 to 30% too narrow, by our tests."], "caution": "Some of these results are doubtful; see the notes after them.", "values": {"host_band_gap_eV": 6.55, "stable_charges": [1, 0], "further_charges_may_be_stable": true, "transition_levels": [{"charges": "+1/0", "above_valence_band_eV": null, "below_conduction_band_eV": null}], "formation_energy_with_fermi_level_at_valence_band_top_eV": {"+1": -4.02, "0": null}, "formation_energy_with_fermi_level_in_mid_gap_eV": -0.75, "growth_for_these_energies": {"favours_the_defect": "most", "chemical_potentials_from_elements_at_0_K_eV": {"F": -5.75, "O": -5.95}, "in_equilibrium_with": ["the phases into which the crystal would decompose, in its place", "elemental Mg", "solid MgO from the Materials Project", "solid MgF₂ from the Materials Project"]}}, "structure": {"cell": {"a": 5.135, "b": 6.017, "c": 4.679}, "sites": [["Mg", "4a", 0.099, 0.1213, 0], ["Be", "4a", 0.0703, 0.6247, 0.0152], ["O", "4a", 0.0468, 0.5982, 0.3634], ["O", "4a", 0.1083, 0.1504, 0.4261]], "relaxed_in": "r²SCAN", "starting_structure": "a calculated one from the Alexandria database"}, "ground_state": {"method": "r²SCAN", "program": "our DFT code", "energy_above_hull_meV_per_atom": 103, "magnetic_order": "none"}, "notes_on_the_results": {"notes": ["Charges from +1 to −1 were calculated, in a supercell of 128 atoms whose images lie 11.1 Å apart. There, at one mean-value k-point, away from Γ, VASP relaxed 13 defect structures with PBEsol, and then, with r²SCAN, the best at each charge that the defect held. A relaxation stops, often at its first step in the second functional, once it is predicted to gain under 4 meV more in the first or 8 meV in the second, and that gain is counted. One that runs out of steps may have up to 50 meV left. The size correction (after Kumagai and Oba) uses a static permittivity of 6.5 to 7.8 by axis. Of two sites it is on the one that is lowest at a charge of +1, by 0.06 eV in PBEsol. Its other charges were started only there, and on another site its levels may differ.", "Aligned by the mean electrostatic potential, HSE06's valence-band top lies 0.84 eV below r²SCAN's, and its conduction-band bottom 0.15 eV above r²SCAN's, whose gap is 5.56 eV with the supercell's settings. Unless it is said below, a deep level stays put while those edges move, so its depth changes by that edge's shift.", "The level (+1/0) isn't settled: at a charge of 0, the search for a trapped electron found only one that has at most a quarter of its orbital on any one atom, and whose depth this method can't give. Such a carrier can still be a small polaron that one atom shares with its neighbours. By r²SCAN or r²SCAN+rVV10, with the self-interaction taken out, most that we examined had over two thirds of their orbital on seven atoms. Whatever that state's energy, the charges +1 and −1 cross 6.46 eV above the valence-band top and 0.09 eV below the conduction-band bottom, so the donor level is at least that deep.", "At a charge of +1, it has 2 Be at 1.94 to 2.13 Å and 2 Mg at 1.98 to 2.07 Å, where O had 2 Be at 1.70 Å and 2 Mg at 1.99 Å. At a charge of −1, it has 1 Be at 1.68 Å and 3 Mg at 1.92 to 2.23 Å, where O had 2 Be at 1.70 Å and 2 Mg at 1.99 Å (of which 1 Mg is now 3.25 Å away and 1 Be is now 2.38 Å away), and lies 1.4 Å off the site.", "These energies put the crystal 103 meV per atom above its competing phases of other formulas, so it is taken as level with them, which narrows the chemical potentials' range or fixes them.", "These further numbers aren't settled. At a charge of 0 the search for a trapped electron found one that is bound by 0.72 eV, but only 18% of it lies on its leading atom. The distortion that traps the electron costs 2.07 eV, so that its light would peak at 3.76 eV.", "Whether a charge more negative than 0 is stable isn't known, since that turns on an energy that this method can't give.", "These numbers aren't settled, and are only for information. With the Fermi level at the valence-band top, the formation energy came out at 2.41 eV or less at a charge of 0 and 8.89 eV at −1. A bound isn't a run's energy, but that of the next charge with a weakly bound carrier added.", "F₂ and O₂ are taken as no richer than at 1000 K and 1 bar, and all else is at 0 K. With the Fermi level less than 4.02 eV above the valence-band top its energy is below zero, so it would form until it had pushed the Fermi level back. No growth is in equilibrium with so unstable a crystal. Its own atoms' chemical potentials are on average 0.10 eV higher than those that are used, and one element's may be many times that, which would shift the formation energies, but not the levels.", "Only the nearest neighbours are listed, so longer bonds may be left out. HSE06 often makes so wide a gap too narrow, by a few tenths of an eV or, in the widest, by over 2 eV, so levels may lie further from one edge or both than is given, and one just inside the true gap may be missed. The edges' error also passes into the formation energies of charged states, and of those with a shallow or localised carrier."], "on_the_method": {"known_error": "Twenty donors' levels were 0.15 eV from measured ones on average, but the seven deeper than 0.1 eV were 0.4 off and the worst 1.4; formation energies were 0.5 eV off for Schottky and Frenkel pairs, nearly all in halides, and a like calculation of neutral oxygen vacancies was 0.8 eV off."}}, "run_times": {"this_property": ["Our DFT code, r²SCAN single point (16 atoms, 72 k-points): 13 s on 4 vCPUs (Intel Xeon).", "Our DFT code, HSE06 single point with band energies (16 atoms, 36 k-points, bands at 1 k-point): 20 s on 16 vCPUs (Intel Xeon).", "Our DFT code, r²SCAN single point with band energies (16 atoms, 180 k-points, bands at 4 k-points): 17 s on 4 vCPUs (Intel Xeon).", "Our DFT code, r²SCAN DFPT Γ-point phonons, permittivity and Born charges with their ground state (16 atoms, 72 k-points, further k-points of its own for the field's response): 23 s on 16 vCPUs (AMD EPYC).", "pydefect, finite-size charge corrections, 15 runs: 2 to 4 s each on 4 vCPUs (AMD EPYC), summing to 39 s.", "Its runs, timed or not, include those on the perfect crystal, and any on an element, but not those behind its hull of competing phases."]}}